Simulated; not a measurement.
{"formula": "TaAuAl", "space_group": "P4/nmm", "property": "electric field gradients and quadrupole couplings", "method": {"name": "r²SCAN", "program": "dft", "known_error": "These runs use's own PAW data, which differ from the ground state's."}, "notes": ["The gradients are for atoms at rest. Vzz is the tensor's principal value of largest size. A coupling is the size of eQVzz/h, for the isotope's tabulated quadrupole moment Q (Stone, IAEA, INDC(NDS)-0833, 2021).", "Spin–orbit coupling is left out, which can move the gradients at and beside Ta and Au. In our tests it moved some heavy elements' by next to nothing, and Bi's in Bi₂Se₃ by over half."], "caution": "Some of these results are doubtful; see the notes after them.", "values": {"sites": {"Ta": {"Vzz_1e21_V_per_m2": 7.45, "asymmetry": 0.0, "isotope": "181Ta", "quadrupole_coupling_size_MHz": 571, "highest_NQR_line_MHz": 122}, "Au": {"Vzz_1e21_V_per_m2": -20.7, "asymmetry": 0.0, "Vzz_axis": "along c (towards a neighbouring Ta)", "isotope": "197Au", "quadrupole_coupling_size_MHz": 274, "highest_NQR_line_MHz": 137}, "Al": {"Vzz_1e21_V_per_m2": -1.01, "asymmetry": 0.0, "isotope": "27Al", "quadrupole_coupling_size_MHz": 3.58, "highest_NQR_line_MHz": 1.07}}}, "structure": {"origin_choice": 2, "cell": {"a": 3.416, "c": 8.777}, "sites": [["Ta", "2c", 0.25, 0.25, 0.0715], ["Au", "2c", 0.25, 0.25, 0.396], ["Al", "2c", 0.25, 0.25, 0.7427]], "relaxed_in": "r²SCAN", "starting_structure": "a calculated one from the Alexandria database"}, "ground_state": {"method": "r²SCAN", "program": "dft", "energy_above_hull_meV_per_atom": 86, "magnetic_order": "none"}, "notes_on_the_results": {"notes": ["By Löwdin's projections in the DFT code, Au's d orbitals hold 9.62 electrons, and dxy + dx²−y² − (dxz + dyz)/2 − dz² is +0.02, with z along the axis of Vzz. These counts move charge from anions to cations, so they compare only between sites with like neighbours, and to about 0.03 electron. A positive imbalance makes Vzz more positive, but uneven p orbitals, which aren't counted, often outweigh it.", "The gradient at Au is less sure than the known error says. Those of linear gold(I) were 11 to 38% too small, and those of square-planar gold(III) up to 1.9 mm/s off, most of all where the measured one is near zero.", "At Ta and Al, a coarser mesh of k-points may change the gradient by up to a quarter, or by 0.04 × 10²¹ V/m² where it is small."]}, "run_times": {"this_property": ["r²SCAN single point with electric field gradients (6 atoms, 3,888 k-points): 45 s on 4 vCPUs (Intel Xeon).", "r²SCAN single point with electric field gradients on a coarser k-mesh as a check (6 atoms, 1,690 k-points): 49 s on 4 vCPUs (Intel Xeon).", "r²SCAN single point (6 atoms, 800 k-points): 11 s on 4 vCPUs (AMD EPYC).", "Together these used 7.0 vCPU-minutes."]}}